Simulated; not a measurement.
{"formula": "BaCuP2", "space_group": "Cmcm", "property": "optical response and colour of a metal", "method": {"name": "r²SCAN", "program": "dft", "known_error": "In our tests on 21 metals, its reflectance near 633 nm missed the measured one by 4 percentage points in the median, but by 19 to 28 in copper, TiN and AuAl₂, and in an earlier test by 38 in VN."}, "notes": ["The spectrum is that of independent particles, without local fields or spin–orbit coupling. The free electrons' damping isn't calculated, but taken as 0.1 eV. The transitions between bands are smeared by 0.1 eV, and their lifetimes, which would smooth peaks and dips, are left out.", "A reflectance is a flat surface's at normal incidence, and the colour is that of its mirror reflection in daylight. They and ε are means over polarisations. The film is free-standing and has that mean ε, and the sunlight is AM1.5G. The sphere is far smaller than the wavelength, and a value for a range is a mean over photon energy. The dip is the lowest clear local minimum from 390 to 750 nm, and its place is only rough.", "r²SCAN puts the filled d bands of Cu too high, so any transitions from them begin too low, in a true metal by some tenths of an eV.", "The lowest plasmon is taken as the first energy at which ε₁ rises through zero with an ε₂ under 2, or under 5 if that zero is sharp. The strongest peak of energy loss can lie far higher. Over 8 eV ε₁ often grazes zero, so the plasmon can be many eV wide, and another zero could have counted. Its energy hasn't been tested against measurement."], "values": {"unscreened_plasma_energy_of_free_electrons_eV": 4.84, "least_unscreened_plasma_energy_over_polarisations_eV": 0.94, "polarisation_of_plasmon_and_onset": "along c", "lowest_plasmon_eV": 13.1, "interband_onset_eV": null, "reflectance_percent": {"450 nm": 33, "550 nm": 36, "633 nm": 44, "650 nm": 46}, "permittivity_at_633_nm": {"ε1": 3.1, "ε2": 6.0}, "dip_in_reflectance": {"wavelength_nm": 510, "reflectance_percent": 33}, "interband_ε2": {"0.5 eV": 27, "0.75 eV": 22, "1 eV": 14, "1.25 eV": 7.9, "1.5 eV": 5.9, "2 eV": 6.1, "3 eV": 9.0, "5 eV": 8.5}, "colour_CIELAB": {"L*": 68, "a*": 6, "b*": 6, "C*": 8}, "sunlight_absorbed_by_an_opaque_piece_percent": 48, "daylight_through_a_10_nm_film_percent": 51, "width_of_hyperbolic_range_eV": 1.27, "absorption_of_a_small_sphere_in_water_um2_per_um3": {"400 to 700 nm": 20, "700 to 1350 nm": 6.4}, "mean_interband_ε2_from_800_to_2500_nm": 14}, "structure": {"cell": {"a": 4.69, "b": 16.43, "c": 4.254}, "sites": [["Ba", "4c", 0, 0.1039, 0.25], ["Cu", "4c", 0, 0.3117, 0.25], ["P", "4c", 0, 0.4663, 0.25], ["P", "4c", 0, 0.751, 0.25]], "relaxed_in": "r²SCAN", "starting_structure": "a calculated one from the Alexandria database"}, "ground_state": {"method": "r²SCAN", "program": "dft", "energy_above_hull_meV_per_atom": 102, "magnetic_order": "none"}, "notes_on_the_results": {"notes": ["The free electrons' plasma energy is 4.84 eV (5.4 along a, 0.9 along b and 6.3 along c). The plasmon is given for light polarised along c, where the crystal conducts best. That polarisation's ε₁ first rises through zero at 2.40 eV, but with an ε₂ of 7.3 that is too damped to count as a plasmon. The lowest zero that is sharp, or has little loss, is the plasmon at 13.10 eV.", "Up to 8 eV, the mean ε₂ of the transitions between bands has a local peak of 11 at 3.5 eV. For light polarised along c, the ε₂ of the transitions between bands is already over 1 at 0.3 eV, the lowest energy that is looked at, so no onset is given. A clear window, in which it stays under 1 just above the plasmon, is looked for only where the plasmon lies under 5 eV.", "At 633 nm, by axis, ε is −2.1 + 3.9i along a, 15 + 5.3i along b and −3.9 + 8.8i along c. Depending on the polarisation, it reflects 43% along a, 37% along b and 52% along c, a contrast of 15 points.", "Between 0.5 and 5 eV, a small sphere of it in water absorbs with its most prominent peak at 1.90 eV, where its cross-section for each volume is 26 μm² per μm³ and ε is −2.8 + 4.0i for the polarisation that absorbs most. By 5 eV that cross-section has risen further, to 53. The sphere's plasmon needs ε₁ near −3.5 and a small ε₂.", "From 0.52 eV to 1.79 eV the crystal is hyperbolic: ε₁ is negative for one polarisation and positive for another, and in both larger in size than ε₂. The loss matters least at 1.16 eV, where ε is −21 + 7.8i along a, 11 + 4.0i along b and −33 + 23i along c. Its lower end is set by the positive ε₁, and just beyond it ε is 8.4 + 8.7i along b. Its upper end is set by the negative ε₁, and just beyond it ε is −4.3 + 4.3i along a."]}, "run_times": {"this_property": ["r²SCAN single point with independent-particle optics (8 atoms, 384 k-points, 192-point k-mesh for the optics, 99 bands, k·p interpolation between the k-points): 67 s on 4 vCPUs (AMD EPYC)."]}}